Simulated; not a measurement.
{"formula": "La2Rh4Sn3As", "space_group": "P-4m2", "property": "optical response and colour of a metal", "method": {"name": "r²SCAN", "program": "dft", "known_error": "In our tests on 21 metals, its reflectance near 633 nm missed the measured one by 4 percentage points in the median, but by 19 to 28 in copper, TiN and AuAl₂, and in an earlier test by 38 in VN."}, "notes": ["The spectrum is that of independent particles, without local fields or spin–orbit coupling. The free electrons' damping isn't calculated, but taken as 0.1 eV. The transitions between bands are smeared by 0.1 eV, and their lifetimes, which would smooth peaks and dips, are left out.", "A reflectance is a flat surface's at normal incidence, and the colour is that of its mirror reflection in daylight. They and ε are means over polarisations. The film is free-standing and has that mean ε, and the sunlight is AM1.5G. The sphere is far smaller than the wavelength, and a value for a range is a mean over photon energy.", "r²SCAN misplaces the f levels of La, so the transitions from or to them are unreliable.", "The lowest plasmon is taken as the first energy at which ε₁ rises through zero with an ε₂ under 2, or under 5 if that zero is sharp. The strongest peak of energy loss can lie far higher. Over 8 eV ε₁ often grazes zero, so the plasmon can be many eV wide, and another zero could have counted. Its energy hasn't been tested against measurement."], "values": {"unscreened_plasma_energy_of_free_electrons_eV": 3.54, "least_unscreened_plasma_energy_over_polarisations_eV": 2.44, "polarisation_of_plasmon_and_onset": "across c", "lowest_plasmon_eV": 12.12, "interband_onset_eV": null, "reflectance_percent": {"450 nm": 43, "550 nm": 47, "633 nm": 48, "650 nm": 46}, "permittivity_at_633_nm": {"ε1": 1.2, "ε2": 15}, "interband_ε2": {"0.5 eV": 60, "0.75 eV": 49, "1 eV": 35, "1.25 eV": 25, "1.5 eV": 19, "2 eV": 15, "3 eV": 9.5, "5 eV": 7.5}, "colour_CIELAB": {"L*": 74, "a*": -2, "b*": 5, "C*": 5}, "sunlight_absorbed_by_an_opaque_piece_percent": 45, "daylight_through_a_10_nm_film_percent": 32, "width_of_hyperbolic_range_eV": 0.0, "absorption_of_a_small_sphere_in_water_um2_per_um3": {"400 to 700 nm": 20, "700 to 1350 nm": 7.1}, "mean_interband_ε2_from_800_to_2500_nm": 36}, "structure": {"cell": {"a": 4.516, "c": 10.373}, "sites": [["La", "2g", 0, 0.5, 0.2587], ["Rh", "1a", 0, 0, 0], ["Rh", "1b", 0.5, 0.5, 0], ["Rh", "2g", 0, 0.5, 0.6165], ["Sn", "1c", 0.5, 0.5, 0.5], ["Sn", "2g", 0, 0.5, 0.8688], ["As", "1d", 0, 0, 0.5]], "relaxed_in": "r²SCAN", "starting_structure": "a calculated one from the Alexandria database"}, "ground_state": {"method": "r²SCAN", "program": "dft", "energy_above_hull_meV_per_atom": 82, "magnetic_order": "none"}, "notes_on_the_results": {"notes": ["The free electrons' plasma energy is 3.54 eV (4.0 across c and 2.4 along c). The plasmon is given for light polarised across c, where the crystal conducts best. That polarisation's ε₁ first rises through zero at 1.82 eV, but with an ε₂ of 14 that is too damped to count as a plasmon. The lowest zero that is sharp, or has little loss, is the plasmon at 12.12 eV.", "For light polarised across c, the ε₂ of the transitions between bands is already over 1 at 0.3 eV, the lowest energy that is looked at, so no onset is given. A clear window, in which it stays under 1 just above the plasmon, is looked for only where the plasmon lies under 5 eV.", "At 633 nm, depending on the polarisation, it reflects 50% across c and 43% along c, a contrast of 7 points.", "Between 0.5 and 5 eV, a small sphere of it in water absorbs with its most prominent peak at 1.74 eV, where its cross-section for each volume is 15 μm² per μm³ and ε is −1.5 + 11i for the polarisation that absorbs most. By 5 eV that cross-section has risen further, to 52. The sphere's plasmon needs ε₁ near −3.5 and a small ε₂.", "From 4.42 eV to 5.82 eV, ε₁ is negative for one polarisation and positive for another, and that is the widest of several such stretches. But to count as hyperbolic it has to be larger in size than ε₂ in both, and no such range is 0.05 eV wide. Within that stretch it comes nearest at 4.76 eV, where ε is 1.4 + 7.2i across c and −1.2 + 8.5i along c."]}, "run_times": {"this_property": ["r²SCAN single point with independent-particle optics (10 atoms, 294 k-points, 147-point k-mesh for the optics, 181 bands, k·p interpolation between the k-points): 1.8 min on 4 vCPUs (AMD EPYC)."]}}